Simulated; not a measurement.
{"reaction": "[VPh4]2 → 2 VPh4", "what": "Splitting the dimer of tetraphenylvanadium, in the gas", "ligands": {"Ph": "phenyl"}, "about": "Each species is calculated as one uncharged molecule in vacuum, in its lowest form found, whatever its form in a real solid, liquid or vapour. Molecules are chosen to fill series, and some have never been made.", "series": ["Splitting the dimer of MPh4, in the gas", "Splitting the dimer of VZ4, in the gas"], "method": {"program": "The DFT code, in Gaussian basis sets, with all electrons and scalar relativity (X2C).", "structures": "Shapes, conformers and spins were searched with the learned potential OrbMol-v2. The lowest few of each spin were then relaxed in PBE0-D3(BJ), which also gave the harmonic vibrations. That used x2c-TZVPPall on C and H, and the energies' basis on other atoms.", "energies": "Single points on those structures, each with a search for lower electronic states, in x2c-TZVPPall (quadruple zeta from K on) with added diffuse functions, and with no counterpoise correction. Open shells are unrestricted, and so is a singlet where that lowers it. Each species has the spin that is lowest in ωB97M-V, which is the main method. ωB97M(2) is a double hybrid. Its second-order term can fail badly for a partly filled d shell, above all in the first row.", "thermal_terms": "An ideal gas at 1 bar, of rigid rotors with PBE0-D3(BJ)'s unscaled harmonic vibrations. The entropy of modes under about 100 cm⁻¹ is damped by Grimme's formula. Only one conformer counts, so entropies and free energies of floppy molecules are rough. All the methods share these terms, and the spin–orbit shift.", "charges_and_bond_orders": "Intrinsic charges and spin populations come from the DFT code's own form of intrinsic atomic orbitals, and bond orders are Wiberg–Mayer indices in similar orbitals.", "spin_orbit_coupling": "Only degenerate radicals' first-order lowering is counted, from their PBE0 orbitals, or for a free atom from the DFT code's built-in PBE atom."}, "check_against_measurements": "This reaction counts as unchecked, as the check had too few cases like it. On 20 measured enthalpies of splitting dimers (halides of Li, Na, K, Al, Ga, In, Sn and Fe, and Al2Me6), ωB97M-V is off by a mean of 5 kJ/mol (3.1%), and passes the marks that were set beforehand.", "check_of_the_search": "Of 139 random reactions that were searched again, with 2.5 times the effort and other random starts, 0 of 263 species and 2 of 32 saddles came out over 4 kJ/mol lower. The largest fall in a barrier was 41 kJ/mol (13%). The reaction enthalpies moved by a mean of 0.1 kJ/mol (0.04%). That leaves out 1 whose repeat hadn't ended.", "doubts": ["Some of these results are doubtful; see the notes after them."], "products_less_reactants": {"enthalpy_at_298_K_kJ_per_mol": {"ωB97M-V": 64.3, "PBE0-D3(BJ)": 61.7, "r²SCAN-D4": 58.1, "ωB97M(2)": 65.1}, "agreement": "The 4 values agree on its sign. They span 7 kJ/mol, or 11% of ωB97M-V's.", "its_parts_kJ_per_mol": {"ωB97M-V electronic energy": 70.5, "spin–orbit shift": 0.0, "PBE0-D3(BJ) zero-point energy": -5.3, "heating to 298 K": -0.9}, "PBE0-D3(BJ)_entropy_at_298_K_J_per_mol_K": 238, "ωB97M-V_Gibbs_energy_at_1_bar_kJ_per_mol": {"298 K": -7, "500 K": -58, "700 K": -108}, "D3(BJ)_dispersion's_part_of_PBE0's_value_kJ_per_mol": 85.3}, "ceilings_on_the_rate": {"method": "A rough ceiling, as no path was searched: the equilibrium constant, times the rate at which the two products would rejoin if every collision of hard spheres 5 Å across did so, and at most kT/h. A barrier to rejoining, a change of spin or the need to line up makes the real rate lower, perhaps by powers of ten. It's the forward rate alone, in the high-pressure limit, so a small molecule at a reactor's pressure can be far slower, and a surface far faster. The rates aren't checked against measurements, and an error of 10 kJ/mol changes one 8-fold at 300 °C. The methods share their entropies, whose error can be tenfold too, and isn't in the spread.", "200 °C": "In every method it's at the cap that kT/h sets, 10^13.0 per s, so the energies don't limit it.", "300 °C": "In every method it's at the cap that kT/h sets, 10^13.1 per s, so the energies don't limit it.", "400 °C": "In every method it's at the cap that kT/h sets, 10^13.1 per s, so the energies don't limit it."}, "species": [{"species": "[VPh4]2", "name": "tetraphenylvanadium dimer", "formula": "C48H40V2", "spin": "triplet", "⟨S²⟩_in_ωB97M-V": 2.034, "spins_tried": ["singlet", "triplet"], "electronic_energies_of_other_low_spins_over_this_one_kJ_per_mol": {"broken-symmetry singlet (a mixture of spins, with ⟨S²⟩ = 1.03 in ωB97M-V)": {"ωB97M-V": 0.1, "PBE0-D3(BJ)": 0.0, "r²SCAN-D4": 0.1, "ωB97M(2)": 0.2}}, "starts_relaxed": {"by the learned potential": 86, "by DFT, until clearly higher": 6}, "in_PBE0-D3(BJ)": {"bonds_to_the_centre": [{"ligand": "Ph", "count": 8, "distances_Å": {"V–C": 2.004}, "bond_order": 0.84, "relaxed_force_constant_N_per_m": 205, "ligand's_intrinsic_charge_e": -0.34}], "angles_degrees": {"C–V–C": [104, 107, 108, 110, 114]}, "distance_between_the_centres_Å": 5.243, "bond_order_between_the_centres": 0.0, "centre's_charge_e": {"intrinsic": 1.24, "Bader": 1.74}, "centre's_intrinsic_spin_population": 1.14, "dipole_moment_D": 0.01, "highest_filled_level_eV": -6.01, "orbital_gap_eV": 3.39, "zero_point_energy_kJ_per_mol": 1898.8, "entropy_at_298_K_J_per_mol_K": 1104, "strongest_harmonic_infrared_bands_[cm⁻¹,km/mol]": [[320, 194], [340, 226], [714, 307], [749, 206], [1099, 261]], "atoms_Å": "V 0.000 0.000 0.000; C -1.647 -1.957 1.684; C -1.908 -2.635 2.868; C -1.128 -2.405 3.992; C -0.086 -1.489 3.934; C 0.170 -0.810 2.752; C -0.602 -1.035 1.607; H -2.279 -2.142 0.824; H -2.729 -3.340 2.909; H -1.333 -2.936 4.914; H 0.526 -1.304 4.809; H 0.985 -0.090 2.734; C -1.966 0.489 -2.246; C -2.730 0.091 -3.335; C -2.774 -1.247 -3.703; C -2.047 -2.189 -2.988; C -1.272 -1.786 -1.911; C -1.221 -0.444 -1.520; H -1.962 1.536 -1.963; H -3.299 0.827 -3.889; H -3.376 -1.556 -4.550; H -2.079 -3.234 -3.276; H -0.697 -2.533 -1.370; C 2.229 -0.351 -1.873; C 3.485 -0.725 -2.325; C 4.379 -1.332 -1.454; C 4.014 -1.565 -0.135; C 2.757 -1.184 0.314; C 1.842 -0.569 -0.546; H 1.537 0.108 -2.573; H 3.767 -0.550 -3.357; H 5.361 -1.628 -1.804; H 4.709 -2.045 0.543; H 2.487 -1.382 1.345; C -5.388 -1.261 2.055; C -5.464 -2.635 1.885; C -5.162 -3.196 0.650; C -4.785 -2.382 -0.408; C -4.715 -1.006 -0.235; C -5.011 -0.423 1.000; H -5.632 -0.842 3.026; H -5.762 -3.269 2.712; H -5.221 -4.269 0.515; H -4.538 -2.815 -1.370; H -4.401 -0.393 -1.072; V -4.829 1.543 1.335; C -3.183 3.501 -0.348; C -2.921 4.180 -1.530; C -3.698 3.949 -2.656; C -4.740 3.034 -2.600; C -4.998 2.354 -1.419; C -4.228 2.578 -0.272; H -2.553 3.687 0.514; H -2.100 4.885 -1.570; H -3.492 4.481 -3.578; H -5.351 2.849 -3.476; H -5.813 1.633 -1.403; C -2.863 1.053 3.585; C -2.099 1.454 4.672; C -2.055 2.792 5.037; C -2.785 3.732 4.322; C -3.561 3.327 3.247; C -3.611 1.984 2.858; H -2.867 0.006 3.303; H -1.527 0.719 5.225; H -1.452 3.103 5.882; H -2.754 4.778 4.609; H -4.138 4.073 2.707; C -7.593 2.712 1.016; C -8.851 3.087 1.463; C -9.215 2.859 2.783; C -8.318 2.260 3.657; C -7.060 1.892 3.206; C -6.674 2.106 1.878; H -7.323 2.907 -0.016; H -9.550 3.560 0.783; H -10.198 3.152 3.132; H -8.599 2.088 4.689; H -6.365 1.440 3.908; C 0.559 2.804 -0.718; C 0.636 4.177 -0.548; C 0.333 4.739 0.685; C -0.044 3.925 1.744; C -0.116 2.549 1.571; C 0.182 1.966 0.336; H 0.804 2.384 -1.689; H 0.935 4.811 -1.375; H 0.392 5.812 0.820; H -0.292 4.358 2.705; H -0.429 1.936 2.408"}}, {"species": "VPh4", "name": "tetraphenylvanadium", "formula": "C24H20V", "spin": "doublet", "⟨S²⟩_in_ωB97M-V": 0.765, "starts_relaxed": {"by the learned potential": 32, "by DFT, until clearly higher": 2}, "in_PBE0-D3(BJ)": {"bonds_to_the_centre": [{"ligand": "Ph", "count": 4, "distances_Å": {"V–C": 2.004}, "bond_order": 0.85, "relaxed_force_constant_N_per_m": 219, "ligand's_intrinsic_charge_e": -0.31}], "angles_degrees": {"C–V–C": [103, 113]}, "centre's_charge_e": {"intrinsic": 1.23, "Bader": 1.74}, "centre's_intrinsic_spin_population": 1.19, "dipole_moment_D": 0.0, "highest_filled_level_eV": -6.46, "orbital_gap_eV": 3.72, "zero_point_energy_kJ_per_mol": 946.8, "entropy_at_298_K_J_per_mol_K": 671, "strongest_harmonic_infrared_bands_[cm⁻¹,km/mol]": [[326, 170], [712, 188], [1102, 275], [3194, 91], [3207, 122]], "atoms_Å": "V 0.000 0.000 0.000; C 2.947 0.196 -0.225; C 4.163 0.529 -0.802; C 4.191 1.143 -2.047; C 3.006 1.420 -2.713; C 1.791 1.084 -2.132; C 1.740 0.474 -0.875; H 2.942 -0.287 0.748; H 5.090 0.309 -0.285; H 5.141 1.404 -2.500; H 3.029 1.898 -3.685; H 0.873 1.307 -2.665; C -0.911 -0.247 2.808; C -0.930 0.009 4.171; C -0.051 0.938 4.710; C 0.842 1.610 3.887; C 0.856 1.351 2.524; C -0.015 0.413 1.961; H -1.609 -0.974 2.401; H -1.630 -0.512 4.813; H -0.063 1.140 5.774; H 1.527 2.337 4.309; H 1.560 1.885 1.893; C -0.657 -2.390 -1.622; C -0.810 -3.740 -1.902; C -0.492 -4.685 -0.936; C -0.018 -4.280 0.304; C 0.136 -2.928 0.578; C -0.188 -1.959 -0.377; H -0.908 -1.663 -2.389; H -1.176 -4.057 -2.871; H -0.611 -5.740 -1.152; H 0.233 -5.019 1.056; H 0.507 -2.627 1.552; C -2.783 0.493 -0.969; C -3.830 1.250 -1.476; C -3.649 2.603 -1.724; C -2.423 3.200 -1.464; C -1.379 2.439 -0.960; C -1.537 1.073 -0.709; H -2.940 -0.564 -0.781; H -4.789 0.785 -1.677; H -4.467 3.195 -2.118; H -2.284 4.258 -1.654; H -0.427 2.922 -0.758"}}], "notes_on_the_results": {"doubts": ["In ωB97M-V the broken-symmetry singlet (a mixture of spins, with ⟨S²⟩ = 1.03 in ωB97M-V) of [VPh4]2 is only 0 kJ/mol higher, which is too little to be sure of its spin."], "remarks": ["The lowest dimer found is a loose pair, with no bonded bridge."]}, "run_times": ["search over shapes, conformers and spins, with the learned potential OrbMol-v2, 2 runs (45 to 90 atoms): 539 to 1,601 s each on 4 vCPUs (AMD EPYC, Intel Xeon).", "PBE0-D3(BJ) relaxations and vibrations, in the DFT code (90 atoms): 1,602 s on one H200.", "single points in four functionals, with PBE0's charges and bond orders, in the DFT code, 2 runs (90 atoms): 307 to 1,023 s each on one H200.", "PBE0-D3(BJ) relaxations and vibrations, in the DFT code (45 atoms): 2,577 s on 32 vCPUs (AMD EPYC).", "single points in four functionals, with PBE0's charges and bond orders, in the DFT code (45 atoms): 996 s on 32 vCPUs (AMD EPYC)."]}